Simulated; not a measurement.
{"formula": "SrNiCuAl5", "space_group": "Imm2", "property": "plasma frequency and Fermi velocity", "method": {"name": "r²SCAN", "program": "The DFT code and BoltzTraP2 26.3.1", "known_error": "In our tests on 28 metals, its plasma frequencies missed the measured ones by 13% in the median and were mostly too high, most of all in the magnets Fe and FeSn, at 1.7 and 2.6 times the measured."}, "notes": ["BoltzTraP2 interpolated the bands from 244 irreducible k-points. The sums over the Fermi surface are at 300 K, without spin–orbit coupling. The plasma frequency is Drude's, unscreened. All electrons are taken to have one mean free path λ, which isn't calculated. Correlations that make electrons heavier are left out."], "structure": {"cell": {"a": 4.007, "b": 7.172, "c": 9.779}, "sites": [["Sr", "2a", 0, 0, 0], ["Ni", "2b", 0, 0.5, 0.2339], ["Cu", "2b", 0, 0.5, 0.7596], ["Al", "2b", 0, 0.5, 1.0007], ["Al", "4d", 0, 0.1826, 0.6609], ["Al", "4d", 0, 0.1915, 0.3406]], "relaxed_in": "r²SCAN", "starting_structure": "a calculated one from the Open Quantum Materials Database"}, "values": {"plasma_frequency_eV": 5.14, "rms_fermi_velocity_1e5_m_per_s": 8.33, "resistivity_times_mean_free_path_1e-16_ohm_m2": 16.1, "lowest_plasma_frequency_eV": 4.61, "highest_plasma_frequency_eV": 5.8, "resistivity_times_mean_free_path_along_best_axis_1e-16_ohm_m2": 13.2, "resistivity_times_mean_free_path_along_worst_axis_1e-16_ohm_m2": 19.4}, "ground_state": {"method": "r²SCAN", "program": "dft", "energy_above_hull_meV_per_atom": 0, "magnetic_order": "none"}, "notes_on_the_results": {"notes": ["The plasma frequency is 5.80 eV along a, 4.94 along b and 4.61 along c, with a root mean square of 5.14. On their own k-mesh, these sums have 0.26 states per eV and atom at the Fermi level.", "The resistivity times λ is 13.2 × 10⁻¹⁶ Ω m² along a, 17.0 along b and 19.4 along c, with a harmonic mean of 16.1."]}, "run_times": {"this_property": ["r²SCAN single point with band energies (8 atoms, 320 k-points, bands at 98 k-points): 26 s on 4 vCPUs (AMD EPYC).", "r²SCAN single point with band energies, 2 runs (8 atoms, 320 k-points): 14 s (bands at 244 k-points) and 26 s (bands at 320 k-points) on 16 vCPUs (AMD EPYC).", "BoltzTraP2, band interpolation and Boltzmann transport, 2 runs (8 atoms, 5 bands): 9 s (98 irreducible k-points) and 9 s (244 irreducible k-points) on 4 vCPUs (AMD EPYC).", "Together these used 14 vCPU-minutes."]}}